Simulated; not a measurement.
{"material": "amorphous In₆₉Ga₃₁ oxide", "family": "amorphous oxide semiconductors", "design": {"base": "In", "second": "Ga", "second_percent": 31, "third": null, "third_percent": 0, "fourth": null, "fourth_percent": 0}, "nominal_atomic_percent": {"Ga": 12.4, "In": 27.6, "O": 60.0}, "method": "One cell of this glass, which learned potentials quenched from the melt and DFT then relaxed. One cell's values scatter about the glass's. Springs kept the hot anions from pairing. So fast a quench leaves more disorder than a real glass has, and the composition may really crystallise or unmix. VASP then calculated the cells in r²SCAN+rVV10 at one k-point, without spin. A cell counts as relaxed if no force is over 0.15 eV/Å. A learned potential proposes how the ions follow a strain or a field, and directions in which it slides are pinned. That can leave one cell's modulus a fifth too high. The moduli are Voigt's averages, an upper bound. Neighbours are counted within 1.32 times the cation's usual distance to its three nearest anions, and their means are over the cations. The mean bond length averages each kind of bond's median. The formation energy is from the elements' crystals and molecules, whose runs had their own cutoff and k-meshes, with no correction. The electrons' responses are plain r²SCAN's. The spectrum is of independent electrons on a finer mesh, with the empty bands raised by HSE06's shift. Tauc's line is fitted where α is 30,000 to 200,000 per cm, and no gap is given where it ends well below the cells' lowest transitions. The index is at 633 nm, from ε∞ in a finite field, with that spectrum's dispersion.", "check_against_measurements": {"summary": "Against measurements on dense films and bulk glasses of oxides and oxynitrides, this method's mean error, and its root-mean-square error in a change, were: density 1% low and 5% (45 cases); Young's modulus 18% low and 21% (29 cases); index 1% high and 3% (34 cases); dielectric constant κ 3% low and 37% (76 cases); Tauc gap 13% low and 23% (31 cases, and 1 with no value). Over amorphous materials of all sorts, they were 1% high and 2% for 50 bond lengths, and 1% high and 13% for 53 coordination numbers. No formation energy or thermal conductivity was compared.", "properties": {"density": {"bar": "met", "least_change_taken_as_resolved": "12%"}, "Young's modulus": {"bar": "missed, with an error in a change of 21% (23% among films), against a bar of 11% and 64% for predicting no change", "least_change_taken_as_resolved": "26%"}, "refractive index": {"bar": "missed, with an error in a change of 4.1% among films, against a bar of 3.5% and 19% for predicting no change", "least_change_taken_as_resolved": "7%"}, "dielectric constant κ": {"bar": "missed, with an error in a change of 37% (45% among films), against a bar of 15% and 90% for predicting no change", "least_change_taken_as_resolved": "57%"}, "mean bond length": {"bar": "missed, with an error in a change of 2.7% among films, against a bar of 2% and 22% for predicting no change", "least_change_taken_as_resolved": "4%"}, "mean coordination number": {"bar": "missed, with an error in a change of 13% (15% among films), against a bar of 10% and 69% for predicting no change", "least_change_taken_as_resolved": "17%"}}}, "atoms_in_the_cell": {"Ga": 12, "In": 28, "O": 60}, "density_g_per_cm3": 6.391, "youngs_modulus_gpa": 110.621, "mean_coordination": 5.35, "mean_bond_length_angstrom": 2.095, "formation_energy_ev_per_atom": -1.847, "bulk_modulus_gpa": 101.546, "shear_modulus_gpa": 41.951, "failures": [], "structure_from_the_learned_potential": {"cubic_cell_side_angstrom": 10.94, "positions_angstrom": {"Ga": [[2.275, 5.21, 5.995], [5.253, 0.772, 2.975], [8.731, 0.073, 10.555], [3.292, 9.245, 9.053], [6.563, 8.97, 1.629], [7.682, 2.138, 4.777], [3.264, 2.526, 1.474], [9.447, 5.559, 0.921], [6.235, 9.549, 8.75], [4.907, 7.177, 6.916], [4.599, 3.052, 9.739], [9.079, 7.427, 3.323]], "In": [[2.069, 1.449, 7.987], [6.274, 6.839, 4.097], [8.016, 3.516, 10.106], [7.211, 4.106, 2.355], [0.965, 0.293, 0.079], [4.413, 5.789, 1.414], [6.838, 9.807, 5.242], [8.11, 7.234, 6.881], [6.368, 6.247, 10.076], [6.904, 4.118, 6.974], [4.947, 1.219, 6.619], [3.48, 8.882, 2.086], [0.904, 3.624, 10.465], [10.408, 2.698, 2.353], [4.482, 3.509, 4.119], [9.33, 10.656, 2.696], [3.523, 9.67, 5.547], [1.096, 7.721, 0.255], [9.844, 1.975, 7.96], [0.277, 9.288, 8.252], [1.484, 5.308, 2.827], [2.819, 5.957, 9.169], [8.876, 8.163, 10.271], [1.469, 2.029, 4.957], [10.112, 10.353, 5.511], [1.029, 7.885, 4.523], [9.87, 4.901, 5.07], [10.365, 5.585, 8.351]], "O": [[4.078, 2.017, 8.297], [1.968, 9.578, 0.842], [10.729, 6.401, 3.68], [7.965, 10.267, 1.182], [8.226, 0.364, 4.453], [5.178, 0.041, 4.713], [3.664, 1.752, 3.145], [0.7, 1.767, 9.551], [0.865, 5.694, 9.872], [10.892, 0.857, 4.041], [5.165, 10.214, 1.957], [1.976, 10.526, 8.935], [2.988, 3.988, 9.932], [2.502, 9.219, 3.862], [1.909, 7.976, 9.278], [0.687, 2.506, 6.841], [2.444, 6.274, 4.5], [8.705, 3.475, 3.909], [8.295, 6.041, 2.279], [2.885, 0.691, 6.099], [3.734, 8.635, 7.334], [4.819, 9.645, 9.862], [0.528, 3.678, 3.907], [6.099, 4.713, 0.625], [6.204, 3.961, 8.99], [7.922, 9.791, 9.346], [1.503, 2.168, 1.147], [6.458, 2.178, 3.153], [7.03, 7.879, 0.237], [8.5, 9.09, 6.157], [10.364, 9.873, 10.268], [0.127, 4.599, 1.302], [8.285, 2.512, 6.553], [6.045, 10.512, 7.176], [8.773, 3.575, 1.09], [8.501, 5.726, 10.149], [2.934, 3.559, 5.459], [6.374, 7.604, 8.216], [10.163, 8.985, 3.621], [5.622, 5.034, 3.371], [4.64, 2.158, 0.379], [10.064, 0.942, 1.181], [9.969, 3.721, 9.18], [3.259, 4.242, 2.263], [4.348, 6.592, 10.369], [7.42, 8.589, 3.306], [6.11, 5.897, 6.197], [8.735, 5.222, 7.043], [8.348, 6.561, 4.832], [8.374, 1.558, 9.568], [10.351, 0.064, 7.435], [9.778, 7.63, 8.383], [5.887, 2.801, 5.624], [5.135, 7.576, 2.277], [5.296, 8.231, 5.33], [2.416, 6.883, 1.639], [10.119, 7.359, 0.837], [0.795, 9.052, 6.183], [0.5, 5.481, 6.49], [3.511, 5.871, 7.241]]}}, "structure_relaxed_by_dft": {"cubic_cell_side_angstrom": 10.92, "positions_angstrom": {"Ga": [[2.265, 5.188, 6.008], [5.226, 0.779, 2.957], [8.713, 0.079, 10.523], [3.289, 9.231, 9.065], [6.532, 8.94, 1.604], [7.673, 2.134, 4.739], [3.238, 2.522, 1.485], [9.428, 5.541, 0.931], [6.223, 9.514, 8.731], [4.888, 7.142, 6.892], [4.617, 3.065, 9.766], [9.071, 7.409, 3.303]], "In": [[2.091, 1.473, 7.986], [6.269, 6.822, 4.076], [8.018, 3.506, 10.069], [7.181, 4.08, 2.317], [0.959, 0.298, 0.083], [4.395, 5.788, 1.401], [6.832, 9.79, 5.211], [8.127, 7.253, 6.869], [6.353, 6.209, 10.023], [6.889, 4.114, 6.935], [4.955, 1.224, 6.618], [3.471, 8.868, 2.084], [0.892, 3.619, 10.468], [10.386, 2.675, 2.373], [4.47, 3.529, 4.126], [9.301, 10.614, 2.661], [3.531, 9.65, 5.55], [1.063, 7.742, 0.282], [9.837, 1.977, 7.924], [0.29, 9.278, 8.237], [1.479, 5.298, 2.835], [2.79, 5.961, 9.188], [8.853, 8.138, 10.259], [1.497, 2.009, 4.934], [10.11, 10.352, 5.487], [1.035, 7.875, 4.51], [9.846, 4.874, 5.074], [10.334, 5.582, 8.355]], "O": [[4.1, 2.046, 8.297], [1.967, 9.581, 0.851], [10.71, 6.378, 3.688], [7.929, 10.237, 1.159], [8.219, 0.362, 4.421], [5.176, 0.053, 4.701], [3.63, 1.759, 3.174], [0.707, 1.775, 9.539], [0.838, 5.692, 9.889], [10.882, 0.866, 3.997], [5.14, 10.197, 1.939], [1.986, 10.526, 8.925], [2.993, 3.999, 9.979], [2.505, 9.21, 3.859], [1.891, 7.969, 9.284], [0.695, 2.492, 6.81], [2.452, 6.26, 4.509], [8.701, 3.471, 3.872], [8.25, 6.011, 2.281], [2.892, 0.687, 6.107], [3.743, 8.619, 7.344], [4.827, 9.623, 9.881], [0.541, 3.667, 3.923], [6.05, 4.663, 0.584], [6.204, 3.983, 8.959], [7.919, 9.76, 9.315], [1.471, 2.153, 1.174], [6.456, 2.171, 3.106], [7.002, 7.831, 0.22], [8.508, 9.093, 6.122], [10.36, 9.834, 10.259], [0.123, 4.586, 1.321], [8.306, 2.539, 6.506], [6.052, 10.493, 7.159], [8.759, 3.555, 1.072], [8.511, 5.728, 10.127], [2.945, 3.54, 5.484], [6.374, 7.568, 8.178], [10.17, 8.971, 3.602], [5.605, 5.025, 3.333], [4.615, 2.09, 0.397], [10.017, 0.94, 1.149], [9.958, 3.708, 9.16], [3.245, 4.242, 2.26], [4.343, 6.606, 10.346], [7.42, 8.582, 3.286], [6.039, 5.839, 6.131], [8.701, 5.227, 7.051], [8.332, 6.551, 4.834], [8.338, 1.553, 9.512], [10.31, 0.056, 7.425], [9.773, 7.628, 8.368], [5.893, 2.785, 5.591], [5.127, 7.562, 2.278], [5.289, 8.218, 5.315], [2.398, 6.885, 1.644], [10.072, 7.367, 0.894], [0.81, 9.04, 6.172], [0.488, 5.462, 6.499], [3.484, 5.857, 7.264]]}}, "run_times": ["melt and quench on the learned potential PET-MAD-S 1.6 (with VASP's single points, to correct its pressure), 5 runs (100 atoms): 2,424 to 3,926 s each on 16 vCPUs (AMD EPYC, Intel Xeon).", "r²SCAN+rVV10 relaxation in VASP, 6 runs (100 atoms): 2,181 to 8,886 s each on 16 vCPUs (AMD EPYC, Intel Xeon).", "r²SCAN response to a field in VASP, 4 runs (100 atoms): 1,601 to 5,539 s each on 16 vCPUs (AMD EPYC, Intel Xeon).", "r²SCAN+rVV10 force constants in VASP, 4 runs (100 atoms): 1,592 to 2,213 s each on 16 vCPUs (AMD EPYC).", "r²SCAN+rVV10 elastic constants in VASP, 6 runs (100 atoms): 2,328 to 3,658 s each on 16 vCPUs (AMD EPYC, Intel Xeon).", "HSE06 levels in VASP, 4 runs (100 atoms): 249 to 435 s each on 16 vCPUs (AMD EPYC, Intel Xeon).", "r²SCAN optical spectrum in VASP, 4 runs (100 atoms): 1,521 to 3,107 s each on 16 vCPUs (AMD EPYC, Intel Xeon).", "melt and quench on the learned potential PET-MAD-S 1.6 (100 atoms): 5,705 s on 4 vCPUs (Intel Xeon)."]}